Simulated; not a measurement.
{"formula": "Mg2Au9Zn3", "space_group": "C222", "property": "optical response and colour of a metal", "method": {"name": "r²SCAN", "program": "dft", "known_error": "In our tests on 21 metals, its reflectance near 633 nm missed the measured one by 4 percentage points in the median, but by 19 to 28 in copper, TiN and AuAl₂, and in an earlier test by 38 in VN."}, "notes": ["The spectrum is that of independent particles, without local fields or spin–orbit coupling. The free electrons' damping isn't calculated, but taken as 0.1 eV. The transitions between bands are smeared by 0.1 eV, and their lifetimes, which would smooth peaks and dips, are left out.", "A reflectance is a flat surface's at normal incidence, and the colour is that of its mirror reflection in daylight. They and ε are means over polarisations. The film is free-standing and has that mean ε, and the sunlight is AM1.5G. The sphere is far smaller than the wavelength, and a value for a range is a mean over photon energy.", "r²SCAN puts the filled d bands of Au too high, so any transitions from them begin too low, in a true metal by some tenths of an eV.", "The lowest plasmon is taken as the first energy at which ε₁ rises through zero with an ε₂ under 2, or under 5 if that zero is sharp."], "values": {"unscreened_plasma_energy_of_free_electrons_eV": 6.23, "least_unscreened_plasma_energy_over_polarisations_eV": 5.82, "polarisation_of_plasmon_and_onset": "along a", "lowest_plasmon_eV": null, "interband_onset_eV": null, "reflectance_percent": {"450 nm": 73, "550 nm": 77, "633 nm": 78, "650 nm": 79}, "permittivity_at_633_nm": {"ε1": -20, "ε2": 15}, "interband_ε2": {"0.5 eV": 73, "0.75 eV": 47, "1 eV": 45, "1.25 eV": 42, "1.5 eV": 30, "2 eV": 14, "3 eV": 5.3, "5 eV": 4.6}, "plasmonic_quality_−ε1/ε2_at_633_nm": 1.4, "colour_CIELAB": {"L*": 90, "a*": -1, "b*": 3, "C*": 3}, "sunlight_absorbed_by_an_opaque_piece_percent": 22, "daylight_through_a_10_nm_film_percent": 26, "width_of_hyperbolic_range_eV": 0.0, "absorption_of_a_small_sphere_in_water_um2_per_um3": {"400 to 700 nm": 17, "700 to 1350 nm": 2.5}, "mean_interband_ε2_from_800_to_2500_nm": 45}, "structure": {"cell": {"a": 5.365, "b": 9.59, "c": 9.607}, "sites": [["Mg", "4k", 0.25, 0.25, 0.2357], ["Au", "2a", 0, 0, 0], ["Au", "4k", 0.25, 0.25, 0.5265], ["Au", "4k", 0.25, 0.25, 0.9454], ["Au", "8l", 0.2478, 0.4602, 0.739], ["Zn", "2b", 0, 0.5, 0], ["Zn", "2c", 0.5, 0, 0.5], ["Zn", "2d", 0, 0, 0.5]], "relaxed_in": "r²SCAN", "starting_structure": "a guess, made by putting other elements into another crystal's structure, and relaxing or resizing it with learned potentials"}, "ground_state": {"method": "r²SCAN", "program": "dft", "energy_above_hull_meV_per_atom": 66, "magnetic_order": "none"}, "notes_on_the_results": {"notes": ["The free electrons' plasma energy is 6.23 eV (6.5 along a, 5.8 along b and 6.3 along c). The plasmon is given for light polarised along a, where the crystal conducts best. That polarisation's ε₁ first rises through zero at 7.38 eV, but with an ε₂ of 2.6 that is too damped to count as a plasmon. With such a loss a zero counts only if its width is under a fifth of its energy, and this one's width is 5.41 eV. That polarisation has no plasmon up to 21 eV.", "For light polarised along a, the ε₂ of the transitions between bands is already over 1 at 0.3 eV, the lowest energy that is looked at, so no onset is given.", "At 633 nm, by axis, ε is −15 + 17i along a, −23 + 14i along b and −23 + 14i along c. Depending on the polarisation, it reflects 71% along a, 82% along b and 82% along c, a contrast of 11 points.", "The absorption of a small sphere of it in water has no strong, clear peak between 0.5 and 5 eV, but rises to 88 μm² per μm³ by 5 eV. The sphere's plasmon needs ε₁ near −3.5 and a small ε₂.", "From 6.87 eV to 7.37 eV, ε₁ is negative for one polarisation and positive for another. But to count as hyperbolic it has to be larger in size than ε₂ in both, and no such range is 0.05 eV wide. Within that stretch it comes nearest at 7.27 eV, where ε is −0.09 + 2.6i along a, 0.07 + 2.9i along b and 0.10 + 2.9i along c."]}, "run_times": {"this_property": ["r²SCAN single point with independent-particle optics (14 atoms, 256 k-points, 188 bands, k·p interpolation between the k-points): 5.7 min on 4 vCPUs (Intel Xeon)."]}}